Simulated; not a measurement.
{"formula": "Pd5ZnP", "space_group": "P4/mmm", "property": "surface energy and work function", "of": {"face": "(1 0 0)", "terminations": ["Pd2Zn, with Pd3P at 1.95 Å beneath it as cut", "Pd3P, with Pd2Zn at 1.95 Å beneath it as cut"]}, "method": {"name": "r²SCAN on a slab", "program": "dft", "known_error": "In our r²SCAN tests, work functions were 0.2 eV too low on average and up to 0.7 (37 faces of 16 crystals), and five elements' mean surface energies within 21% of measurement; compounds' are untested."}, "notes": ["The surface stress is rough: in our test on one face of a metal, it went from 0.8 to 1.9 N/m with the mesh and the thickness.", "The cut breaks 22.7 Pd–Pd (2.75 to 2.78 Å), 15.1 Pd–Zn (2.75 to 2.78 Å) and 7.6 Pd–P (2.41 Å) bonds per nm², for the two new faces together.", "The slab's two sides differ, so its energy and stress are their means, and any pair of numbers is in the order of the terminations.", "The slab is bare and stoichiometric. A learned potential (PET-OMat) chose its cut and starting positions, from which r²SCAN relaxed it, with its middle held. A reconstruction may have been missed, and no other thickness was tried."], "values": {"mean_surface_energy_J_per_m2": 1.52, "work_function_eV": [4.45, 4.93], "mean_tensile_surface_stress_averaged_over_directions_N_per_m": 1.8, "outer_atoms_move_out_from_slab_middle_A": [{"Pd": -0.01, "Zn": -0.22}, {"Pd": {"least": -0.11, "greatest": 0.01}, "P": -0.04}]}, "structure": {"cell": {"a": 3.893, "c": 6.797}, "sites": [["Pd", "1a", 0, 0, 0], ["Pd", "4i", 0, 0.5, 0.2922], ["Zn", "1c", 0.5, 0.5, 0], ["P", "1b", 0, 0, 0.5]], "relaxed_in": "r²SCAN", "starting_structure": "a calculated one from the Materials Project", "slab": {"atoms": 28, "thickness_A": 15.6, "surface_cell": {"a": 3.89, "b": 6.8, "gamma": 90.0}}}, "ground_state": {"method": "r²SCAN", "program": "dft", "energy_above_hull_meV_per_atom": 0, "magnetic_order": "none"}, "notes_on_the_results": {"notes": ["Another cut of this face gives 1.56 J/m²."]}, "run_times": {"this_property": ["The learned potential PET-OMat, first guess at the structure, which DFT may not use (7 atoms): 9 s on 4 vCPUs (AMD EPYC).", "The learned potential PET-OMat, screening and relaxations of candidate slabs, 3 runs (at most 112 atoms): from 35 s (1 face) to 3.5 min (13 faces) on 16 vCPUs, summing to 4.7 min.", "r²SCAN relaxation in a fixed cell, 5 runs (cell with vacuum): from 28 s (28 atoms, 49 k-points, 4 steps) to 91 s (56 atoms, 30 k-points, 5 steps) on 16 vCPUs (AMD EPYC), summing to 4.3 min.", "r²SCAN single point, 8 runs: from 17 s (14 atoms, 10×10×10 k-mesh) to 96 s (56 atoms, 56 k-points, cell with vacuum) on 16 vCPUs (AMD EPYC), summing to 5.9 min.", "r²SCAN single point, 2 runs (7 atoms): 36 s (1,904 k-points) and 48 s (1,960 k-points) on 4 vCPUs (AMD EPYC).", "Together these used 4.1 vCPU-hours.", "These runs were for 5 cuts of its faces together."]}}